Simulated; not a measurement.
{"formula": "In2GeTe6", "space_group": "C2/c", "property": "effective masses", "method": {"name": "r²SCAN+rVV10 without spin–orbit coupling or phonons, as the bare bands' conductivity masses, averaged over each edge's carriers at 300 K", "program": "The DFT code and BoltzTraP2 26.3.1", "known_error": "In our tests against HSE06 with spin–orbit coupling, r²SCAN's mean masses were 8% off for the electrons of 12 semiconductors and 13% off for the holes of nine, which were mostly too light."}, "notes": ["A carrier's mass is the harmonic mean over directions.", "The distance to the next band is the least at one k-point, among the states within 0.1 eV of the edge.", "Coordinates of k are in the reciprocal axes of the conventional cell.", "The remaining notes are on the crystal's structure and ground state.", "Without spin–orbit coupling, a narrow gap in r²SCAN+rVV10 of a compound of Sb, Te, Hg or Tl can be too wide as well as too narrow."], "structure": {"cell": {"a": 14.448, "b": 13.701, "c": 7.856, "beta": 119.39}, "sites": [["In", "8f", 0.2032, 0.1089, 0.453], ["Ge", "4e", 0, 0.3569, 0.25], ["Te", "8f", 0.082, 0.058, 0.6351], ["Te", "8f", 0.12, 0.4497, 0.5709], ["Te", "8f", 0.1386, 0.2649, 0.1845]], "relaxed_in": "r²SCAN+rVV10", "starting_structure": "a calculated one from the Alexandria database"}, "values": {"electron_mass_mₑ": 0.67, "electron_masses_by_direction_mₑ": {"at 6° from a": 0.31, "along b": 1.3, "at 6° from the normal to the ab plane": 2.0}, "electron_density_of_states_mass_mₑ": 2.0, "effective_density_of_conduction_states_at_300_K_per_cm3": 7.3e+19, "conduction_bottom_at": "near k = (0.57, 0, −0.26)", "distance_to_the_next_conduction_band_eV": 0.09, "hole_mass_mₑ": 1.2, "hole_masses_by_direction_mₑ": {"at 25° from [101]": 0.65, "along b": 1.6, "at 11° from [10−1]": 2.3}, "hole_density_of_states_mass_mₑ": 1.9, "effective_density_of_valence_states_at_300_K_per_cm3": 6.4e+19, "valence_top_at": "near k = (0.71, 0, 0.14)", "distance_to_the_next_valence_band_eV": 0.1}, "ground_state": {"method": "r²SCAN+rVV10", "program": "dft", "energy_above_hull_meV_per_atom": 119, "magnetic_order": "none"}, "run_times": {"this_property": ["r²SCAN+rVV10 single point with band energies, 7 runs (18 atoms, 36 k-points): from 11 s (bands at 2 k-points) to 73 s (bands at 320 k-points) on 16 vCPUs (AMD EPYC), summing to 5.8 min.", "BoltzTraP2, band interpolation and Boltzmann transport (18 atoms, 8 bands, 691 irreducible k-points): 13 s on 4 vCPUs (AMD EPYC).", "Together these used 94 vCPU-minutes."]}}